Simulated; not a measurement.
{"formula": "TmAgS2", "space_group": "I4_1md", "property": "effective masses", "method": {"name": "r²SCAN without spin–orbit coupling or phonons, as the bare bands' conductivity masses, averaged over each edge's carriers at 300 K", "program": "Our DFT code and BoltzTraP2 26.3.1", "known_error": "We have no test with 4f electrons in the core, and in our tests against HSE06 with spin–orbit coupling, r²SCAN's mean masses were 8% off for the electrons of 12 semiconductors and 13% off for the holes of nine, which were mostly too light."}, "notes": ["A carrier's mass is the harmonic mean over directions.", "The distance to the next band is the least at one k-point, among the states within 0.1 eV of the edge.", "Real 4f levels, which are left out, can lie within the gap, and then take the place of a band edge.", "Spin–orbit coupling splits a degenerate valence top, and can make the holes' density-of-states mass lighter.", "Coordinates of k are in the reciprocal axes of the conventional cell.", "The remaining notes are on the crystal's structure and ground state.", "A real form can lie above another if it is made at high pressure or temperature. DFT can also misrank two forms, as r²SCAN puts rutile above anatase, and hcp Co above bcc.", "Tm is calculated as trivalent, with its 4f electrons held in the core, so their moment and levels are left out. Its PAW file is pslibrary's, regenerated with an added f projector that was set by agreement with VASP.", "Tm's empty 4f level may really lie below the conduction band, and narrow the gap.", "r²SCAN puts Cu's and Ag's filled d levels too high, so such a compound's gap is typically 0.6 to 1.1 eV too narrow, and can close."], "values": {"electron_mass_mₑ": 0.29, "electron_masses_by_direction_mₑ": {"in the ab plane": 0.34, "along c": 0.23}, "electron_density_of_states_mass_mₑ": 0.29, "effective_density_of_conduction_states_at_300_K_per_cm3": 3.9e+18, "conduction_bottom_at": "Γ", "distance_to_the_next_conduction_band_eV": 0.31, "hole_mass_mₑ": 0.6, "hole_masses_by_direction_mₑ": {"in the ab plane": 0.43, "along c": 3.5}, "hole_density_of_states_mass_mₑ": 1.9, "effective_density_of_valence_states_at_300_K_per_cm3": 6.6e+19, "valence_top_at": "zone-boundary point k = (0.5, 0.5, 0)", "distance_to_the_next_valence_band_eV": 0.0}, "structure": {"cell": {"a": 5.354, "c": 11.871}, "sites": [["Ag", "4a", 0, 0, 0], ["Tm", "4a", 0, 0, 0.4624], ["S", "4a", 0, 0, 0.233], ["S", "4a", 0, 0, 0.6876]], "relaxed_in": "r²SCAN", "starting_structure": "a calculated one from the Materials Project"}, "ground_state": {"method": "r²SCAN", "program": "our DFT code", "energy_above_hull_meV_per_atom": 18, "magnetic_order_without_4f_moments": "none"}, "notes_on_the_results": {"notes": ["Two bands meet at the valence top.", "The remaining notes are on the crystal's structure and ground state.", "The crystal lies 18 meV per atom above another structure of this formula, one built by analogy in space group Pnma."]}, "run_times": {"this_property": ["Our DFT code, r²SCAN single point with band energies, 3 runs (8 atoms, 75 k-points): from 7 s (bands at 1 k-point) to 24 s (bands at 146 k-points) on 4 vCPUs (AMD EPYC), summing to 45 s.", "Our DFT code, r²SCAN single point with band energies, 4 runs (8 atoms, 75 k-points): from 10 s (bands at 172 k-points) to 20 s (bands at 229 k-points) on 16 vCPUs (AMD EPYC), summing to 58 s.", "BoltzTraP2, band interpolation and Boltzmann transport (8 atoms, 4 bands, 553 irreducible k-points): 22 s on 4 vCPUs (AMD EPYC).", "Together these used 20 vCPU-minutes."]}}